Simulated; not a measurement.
{"film": "amorphous In–Ga–Zn oxide (In:Ga:Zn = 1:3:6)", "defect": "one Cl in place of an O", "series": "Cl atoms in place of O in amorphous In–Ga–Zn oxide (In:Ga:Zn = 1:3:6), from site to site", "method": "Plane-wave PAW DFT in our DFT code, at the one k-point (¼, ¼, ¼) and at the film's own fixed lattice. r²SCAN found the structures, with the middle of a smooth cutoff at 330 eV in the searches and then at 540 eV. HSE06, DD-PBE0 and HISS are single points at those structures, at 510 eV. DD-PBE0 has 1/ε∞ = 0.288 of exact exchange, by the film's calculated ε∞, and HISS is a double range-separated hybrid. An even number of electrons was relaxed without spin, and then tested for a lower magnetic state in r²SCAN, but not in the hybrids. \"HSE06, relaxed\" is no single point, but has each structure converged again in HSE06. At each charge DFT relaxed starting structures about the site. Where a first round of those gave a form of the wanted sort, with an even number of electrons, a learned potential proposed more. The lowest form of that sort was taken, which needn't be the lowest in the cell. Where hops were searched, it then settled, step by step, into any lower minimum that it reaches with its charge kept, either over less than 0.2 eV or, if that minimum is no hop away, by a way no higher than its lowest hop. The film wasn't annealed about it. At +1 it's the ion Cl⁻ at the chosen O's site, or within 2.5 Å of it. At −1, r²SCAN searched for a form that traps two further electrons on metals, of which one lies within 4.2 Å of that site or of the ion. Where there is none, or the level (+1/−1) lies over the conduction edge, it's a shallow donor as far as this search shows, and any such trap is at most metastable. Its starts had the ion at or beside its site, so that form and level are for an ion that has had no time to diffuse away. Parting into a neutral vacancy and a distant ion is often lower, and is estimated apart, where both were calculated. That adds the vacancy's formation energy to that of the added ion that is its cell's lowest in r²SCAN, with no interaction or barrier. Charge 0 wasn't searched, since all three traps of one electron that we tested gave it to the band in a larger cell. A formation energy has the Fermi level at the same method's conduction edge, counts Cl from ½Cl₂ and O from ½O₂ at rest, and has Kumagai and Oba's correction for a charge's images. A level (q/q′) is the Fermi level at which those charges' lowest forms tie. Unless they say otherwise, levels are counted from the same method's conduction edge in the perfect cell, with its atoms at rest, so a positive one is in the band. The valence edge is that cell's highest filled level, and a level under it means that the holes would rather be in the band. Two charges' forms may lie at different places, and what is calculated from both then includes the energy of that move. The edges are from a 2×2×2 mesh through Γ. Electrons that spread over more than a quarter of the atoms are the band's, and give no value. Atoms' charges and spins, lengths and harmonic wavenumbers are r²SCAN's, the last with all but the defect's own atoms held. A free energy adds the ideal gases, those atoms' modes and an O₂'s spin states, less the chosen O's three modes for each O of the film that those atoms include or replace, and no other change in the film's vibrations or edges. To see whether the glass itself had relaxed, each of r²SCAN's forms was undone and relaxed, which can miss a gain. A form one hop away wasn't, and may include one. It's the end of a hop that was recorded, and others may end lower. In, Ga and Zn count as bonded to O, F or N within 2.65, 2.35 and 2.5 Å, and to Cl within 0.35 more. Two anions are bonded within 2.1 Å, or 2.3 with Cl. A metal's count of O leaves out an added O₂. Its bond to O is broken or made if it passes that length by 0.15 Å on both sides. Coordinates are in Å from the middle of the defect's anions, or from the O that has most of a lone hole, as are a form's distances to the chosen site and to other forms. The film's change leaves out any atom that is added or taken out, with its bonds.", "film's_making": "The film is modelled by 8 cubic, periodic and stoichiometric cells of 154 atoms, with no surface and no hydrogen of their own. A learned potential cooled each from a melt, at 10 K/ps from 1,900 to 700 K, at no pressure. r²SCAN relaxed the cells to zero pressure, though a cube keeps a shear stress of about 1 GPa, and aged them: it put a vacancy (neutral, and +2) or a proton at each O, or a hydride beside each metal atom, relaxed, undid that and relaxed again, and kept any form that was over 0.04 eV lower with no O–O or metal–metal bond. A wider search can still find lower ones. A sputtered or ALD film isn't made so, and its structure may differ.", "known_errors": "At 30 sites of ten such defects in three compositions, r²SCAN's search was repeated with up to twice the starts and other random shakes. Of their 55 forms, 51 kept their energy within 0.05 eV. The other four differed by 0.3 to 0.5 eV (20 to 35% of r²SCAN's mean gap), two each way, so a search can miss a lower form. The two that fell were among the five traps beside F or Cl, so the level (+1/−1) may well be too high, there by 0.15 eV. In cells four times as large, relaxed again in r²SCAN at the lower cutoff and with no new search, 55 formation energies moved by 0.13 eV, and 39 levels by 0.12 (root mean squares; both about 9% of that gap). Those of charged added O, of two holes and of two trapped electrons moved by up to 0.5. At the same structures, 16 r²SCAN levels differed in VASP by 0.04 eV, and 47 formation energies by 0.08 (root mean squares; 3 and 6% of that gap). At 15 sites this defect's formation energy at +1 was higher there, by 0.13 eV (9%) on average, for a reason that we haven't traced. From each method's conduction edge, 27 two-electron levels of added O, and of N, F or Cl in an O's place, lay on average 0.60 eV higher in r²SCAN than in the RPA with G₀W₀'s edge, and 0.42 higher in HSE06 (20 and 14% of G₀W₀'s gap). DD-PBE0's and HISS's differed from the RPA's by 2 and 4% of it (root mean squares).", "lab_check": "No energy or level of this defect in an amorphous film was compared with a measurement, so those and their trends with composition are unchecked. In crystals, the enthalpies of making ZnCl₂, GaCl₃ and InCl₃ from their metals' oxides and Cl₂, with O₂ given off, were compared with measured ones, at 298 K and with r²SCAN's harmonic modes. HSE06's were 0.06 eV off for each Cl (a root mean square; 25% of these small enthalpies), within our bar of 0.2 eV, r²SCAN's 28%, DD-PBE0's 24% and HISS's 9%. HSE06's changes between metals were off by 12% of the measured changes, within our bar of 50%. None has dispersion, which would lower these open crystals, so errors may cancel there. HSE06's gap of amorphous InGaZnO₄ is 21% under measured ones, and DD-PBE0's and HISS's are 8 to 9% over.", "cell": {"atoms": "In7 Ga21 Zn42 O84", "side_Å": 12.47, "film's_density_g/cm³": 5.44}, "site": "cell 4, site 70 (GaZn2), an O that was chosen at random, apart from its cell's others", "that_O_in_the_perfect_film": {"its_metals_(and_how_many_O_each_has)": "Ga at 1.82 Å (4 O), Zn at 1.87 Å (4 O), Zn at 1.94 Å (4 O)", "Bader_charge_e": -1.29, "electron's_potential_energy_over_the_mean_at_O_eV": 0.03, "atoms_within_3.5_Å_of_it_xyz": "O 0.00 0.00 0.00; Ga -0.16 -0.03 1.81; Zn -0.18 1.67 -0.82; Zn -0.47 -1.62 -0.96; Ga 2.22 -0.29 -1.66; O 1.16 1.15 -2.27; O -1.85 0.83 2.00; O 1.32 -1.91 -1.76; O 1.22 1.04 2.59; O -1.88 -2.42 0.07; O -0.34 -1.63 2.59; O 1.35 2.80 0.09; O 3.15 0.27 -0.16; O -1.23 -1.19 -2.77"}, "cell's_gap_eV": {"r²SCAN": 1.55, "HSE06": 2.72, "DD-PBE0": 3.8, "HISS": 3.62, "HSE06, relaxed": 2.79}, "calculated_static_permittivity_in_the_correction": 11.7, "charges": [{"charge": "+1", "starting_structures": "22", "it_is": "a chloride ion", "its_anions": [{"atom": "Cl", "its_metals_(and_how_many_O_each_has)": "Zn at 2.20 Å (3 O), Ga at 2.44 Å (4 O), Zn at 2.53 Å (4 O)", "Bader_charge_e": -0.64}], "from_the_chosen_site_Å": 0.48, "film's_change": {"furthest_move": "Zn by 0.66 Å", "move_over_0.5_Å": "2 Zn, 1 Ga and 1 O", "bonds_broken": "2 Zn–O", "bonds_made": "2 Ga–O and 2 Zn–O"}, "atoms_within_3.5_Å_xyz": "Cl 0.00 0.00 0.00; Zn 0.44 1.96 -0.91; Ga 0.13 -0.02 2.44; Zn -0.01 -2.26 -1.14; O -1.50 0.86 2.28; O -1.49 -2.58 0.00; O 1.62 1.15 -2.32; O -0.03 -1.79 2.55; O 1.80 -1.92 -1.75; Ga 2.68 -0.29 -1.72; O -0.75 -1.33 -2.81; O 1.73 1.01 2.63; Zn -2.87 -1.47 -0.87; Zn -2.72 1.72 0.92; O 1.88 2.82 0.13", "its_own_atoms'_wavenumbers_cm⁻¹": [309, 245, 84], "formation_energy_eV": {"r²SCAN": 1.82, "HSE06": 2.24, "DD-PBE0": 2.66, "HISS": 2.68, "HSE06, relaxed": 2.33}, "of_which_the_images'_correction_in_r²SCAN_eV": 0.08, "to_add_for_a_free_energy_eV": {"against": "1 bar of Cl₂ and 0.2 bar of O₂"}}, {"charge": "−1", "starting_structures": "42, of which 22 shared their charge with a band, or had no bond to hold it", "it_is": "a chloride ion, with two electrons trapped near it", "its_anions": [{"atom": "Cl", "its_metals_(and_how_many_O_each_has)": "Zn at 2.39 Å (2 O), Zn at 2.46 Å (3 O), Zn at 2.57 Å (4 O)", "Bader_charge_e": -0.67}], "trapped_electrons": {"of_the_highest_filled_level": "Zn with 2 O has 17% (and gains 0.52 e), Ga with 3 O has 14% (and gains 0.59 e), Zn with 3 O has 7% (and gains 0.17 e)", "closest_of_those_metals": "Zn–Ga at 2.40 Å, against 3.13 in the perfect film"}, "from_the_chosen_site_Å": 2.63, "film's_change": {"furthest_move": "O by 1.06 Å", "move_over_0.5_Å": "3 O, 3 Zn and 1 Ga", "bonds_broken": "1 Ga–O and 3 Zn–O", "bonds_made": "1 Ga–O"}, "atoms_within_3.5_Å_xyz": "Cl 0.00 0.00 0.00; Zn 2.09 -0.46 1.06; Zn -0.46 -1.22 -2.09; Zn -1.41 0.28 2.13; O -2.53 1.13 0.77; O 0.36 2.91 0.27; O 0.45 -2.72 -1.29; O -2.16 -1.86 -1.13; O 2.97 -0.35 -0.76; Zn 1.15 2.57 -1.42; Zn -3.11 -0.24 -0.51; O 1.17 1.19 -2.72; Zn -1.46 2.83 0.61; Zn 1.30 -2.97 0.55; Zn -1.65 -2.87 0.61; O -0.16 -0.64 3.39; O -2.38 -1.63 1.94", "its_own_atoms'_wavenumbers_cm⁻¹": [237, 202, 148], "trapped_electrons'_Kohn–Sham_level_from_the_conduction_edge_eV": {"r²SCAN": -0.74, "HSE06": -1.51, "DD-PBE0": -2.48, "HISS": -2.14, "HSE06, relaxed": -1.57}, "formation_energy_eV": {"r²SCAN": 2.36, "HSE06": 2.34, "DD-PBE0": 1.9, "HISS": 2.11, "HSE06, relaxed": 2.24}, "of_which_the_images'_correction_in_r²SCAN_eV": 0.14, "to_add_for_a_free_energy_eV": {"against": "1 bar of Cl₂ and 0.2 bar of O₂"}}], "between_the_charges'_forms_in_r²SCAN_Å": {"+1 and −1": 2.4}, "levels_from_the_conduction_edge_eV": {"(+1/−1)": {"r²SCAN": 0.27, "HSE06": 0.05, "DD-PBE0": -0.38, "HISS": -0.29, "HSE06, relaxed": -0.05}}, "stablest_of_these_charges_at_the_conduction_edge,_before_any_hop": {"r²SCAN": "+1", "HSE06": "+1", "DD-PBE0": "−1", "HISS": "−1", "HSE06, relaxed": "−1"}, "those_methods_agree_on_it": false, "formation_energy_of_this_site's_bare_vacancy,_before_any_settling_elsewhere,_by_charge_eV": {"+2": {"r²SCAN": 3.75, "HSE06": 4.1, "DD-PBE0": 5.09, "HISS": 5.25, "HSE06, relaxed": 4.25}, "0": {"r²SCAN": 3.19, "HSE06": 3.08, "DD-PBE0": 3.13, "HISS": 3.41, "HSE06, relaxed": 3.1}}, "energy_of_filling_it_from_½Cl₂,_with_electrons_at_the_conduction_edge_eV": {"from charge 0 to +1": {"r²SCAN": -1.37, "HSE06": -0.84, "DD-PBE0": -0.47, "HISS": -0.72, "HSE06, relaxed": -0.77}, "from charge +2 to +1": {"r²SCAN": -1.92, "HSE06": -1.86, "DD-PBE0": -2.43, "HISS": -2.56, "HSE06, relaxed": -1.92}}, "if_it_parts_into_that_vacancy_and_a_distant_ion": {"added_ions_compared_in_this_cell": 1, "formation_energy_of_the_lowest_at_−1_eV": {"r²SCAN": -1.52, "HSE06": -1.43, "DD-PBE0": -1.97, "HISS": -2.03, "HSE06, relaxed": -1.45}, "its_sum_with_the_neutral_vacancy's_eV": {"r²SCAN": 1.67, "HSE06": 1.65, "DD-PBE0": 1.16, "HISS": 1.37, "HSE06, relaxed": 1.66}, "that_sum_over_the_searched_form_at_−1_eV": {"r²SCAN": -0.69, "HSE06": -0.69, "DD-PBE0": -0.74, "HISS": -0.73, "HSE06, relaxed": -0.59}, "level_(+1/−1)_with_that_sum,_from_the_conduction_edge_eV": {"r²SCAN": -0.07, "HSE06": -0.29, "DD-PBE0": -0.75, "HISS": -0.66, "HSE06, relaxed": -0.34}}, "notes": ["At charge −1 the ion lies 2.6 Å from its site, so that form may be better seen as an added ion near a neutral vacancy.", "In r²SCAN and HSE06 it's a shallow donor here, unless the ion can leave its site behind, and this form at −1 is at most metastable."], "note_on_the_runs": "A run of rough relaxations has up to four, with the time of all and the steps of the longest.", "run_times": ["rough r²SCAN relaxations of a search, in our DFT code, 34 runs (154 atoms): 104 to 1,736 s each on 4 vCPUs (AMD EPYC, Intel Xeon).", "relaxations with a learned potential, and not DFT (154 atoms): 5 s on one shared H100.", "r²SCAN relaxation and single point, in our DFT code, 3 runs (154 atoms): 152 to 343 s each on 8 vCPUs (AMD EPYC, Intel Xeon).", "single points in HSE06, DD-PBE0, HISS, with the search for lower states, in our DFT code, 2 runs (154 atoms): 48 to 69 s each on one H100.", "HSE06 relaxation and single point, in our DFT code, 2 runs (154 atoms): 22 to 55 s each on one H100.", "r²SCAN force constants by finite differences, in our DFT code, 3 runs (154 atoms): 223 to 330 s each on 8 vCPUs (AMD EPYC, Intel Xeon).", "the molecule Cl₂ in each method, with its modes, in our DFT code (2 atoms): 319 s on 8 vCPUs (Intel Xeon).", "the molecule O₂ in each method, in our DFT code (2 atoms): 270 s on 8 vCPUs (AMD EPYC).", "rough r²SCAN relaxations of a search, in our DFT code (154 atoms): 46 s on 8 vCPUs (AMD EPYC).", "r²SCAN relaxation and single point, in our DFT code (154 atoms): 20 s on one H200.", "single points in HSE06, DD-PBE0, HISS, with the search for lower states, in our DFT code (154 atoms): 49 s on one H200.", "HSE06 relaxation and single point, in our DFT code (154 atoms): 23 s on one H200.", "single points in r²SCAN, HSE06, DD-PBE0, HISS, with the search for lower states, in our DFT code (154 atoms): 100 s on one H200.", "single points in HSE06, with the search for lower states, in our DFT code (154 atoms): 30 s on one H200."]}